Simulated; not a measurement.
{"formula": "Pt2SbTe", "space_group": "R3m", "property": "orbital make-up of the electronic states", "method": {"name": "r²SCAN+rVV10, with Löwdin's projections of the states", "program": "our DFT code", "known_error": "In our tests on 61 crystals, our DFT code and VASP agreed within 0.05 eV on a centre and 1 point on a share nine times in ten, but another choice of orbitals often changes a share by 10 to 60% of itself, and typically moves a centre by 0.1 eV, or by 0.3 for an early metal's d and 0.7 for a metal's p."}, "notes": ["Our DFT code projects the states on free atoms' orbitals, made orthogonal by Löwdin's method, and our own script averages over energy, so counts and shares are approximate.", "A shell's centre is the mean energy of the middle 80% of its filled states, over all its element's atoms, and its marks are the means around their 10% and 90% points. Its count includes its share of the bonds, so a formally empty shell has one too.", "Energies are from the Fermi level, and states are counted down to −12 eV, or −17 for Sb 5s, Sb 5p, Te 5s and Te 5p. A shell may have gaps between its marks, so its centre is a mean and needn't be a level. Weight in a distant band can pull a mark far out, and the centre too.", "Densities of states are of both spins, and are converged to about 5%, except beside narrow peaks and in dips. Those at the Fermi level are averaged over about 0.1 eV, so beside a steep edge they take in its tail.", "The rest of the states lies in shells that aren't named, such as most elements' outer s, or in no orbital, as between the atoms. Most metals' empty p shells aren't projected on, so their neighbours' counts and shares take in part of that weight.", "These states are calculated without spin–orbit coupling, which would split Pt 5d, Sb 5p and Te 5p."], "structure": {"cell": {"a": 3.958, "c": 19.856}, "sites": [["Pt", "3a", 0, 0, 0], ["Pt", "3a", 0, 0, 0.2588], ["Sb", "3a", 0, 0, 0.5308], ["Te", "3a", 0, 0, 0.7305]], "relaxed_in": "r²SCAN+rVV10", "starting_structure": "a calculated one from the Alexandria database"}, "values": {"filled_shells": {"Pt 5d": {"electrons_per_atom": 9.0, "centre_eV": -3.4, "lower_mark_eV": -5.5, "upper_mark_eV": -1.6}, "Sb 5s": {"electrons_per_atom": 1.8, "centre_eV": -9.19, "lower_mark_eV": -10.7, "upper_mark_eV": -2.9}, "Sb 5p": {"electrons_per_atom": 3.1, "centre_eV": -3.32, "lower_mark_eV": -6.3, "upper_mark_eV": -0.5}, "Te 5s": {"electrons_per_atom": 1.9, "centre_eV": -11.9, "lower_mark_eV": -13.0, "upper_mark_eV": -5.6}, "Te 5p": {"electrons_per_atom": 4.0, "centre_eV": -3.88, "lower_mark_eV": -6.3, "upper_mark_eV": -0.8}}, "states_at_the_fermi_level_per_eV_per_atom": 0.41, "mean_states_per_eV_per_atom_in_ranges_from_the_fermi_level": {"−1.5 to 0 eV": 0.54, "−0.3 to 0 eV": 0.44, "0 to 0.3 eV": 0.42, "0 to 1.5 eV": 0.4}, "shares_at_the_fermi_level_percent": {"Sb 5p": 31, "Te 5p": 27, "Pt 5d": 27, "Sb 5s": 2, "Te 5s": 2, "the rest": 11}, "states_at_the_fermi_level_per_eV_per_atom_of_its_element": {"Pt 5d": 0.22, "Sb 5s": 0.036, "Sb 5p": 0.5, "Te 5s": 0.025, "Te 5p": 0.45}}, "ground_state": {"method": "r²SCAN+rVV10", "program": "our DFT code", "energy_above_hull_meV_per_atom": 78, "magnetic_order": "none"}, "notes_on_the_results": {"notes": ["Within 1.5 eV of the Fermi level the density of states, per eV and atom and averaged over about 0.1 eV, is highest (0.78) at the lower end of that range. Within 1.5 eV of the Fermi level it is lowest (0.23) at the upper end of that range."]}, "run_times": {"this_property": ["Our DFT code, r²SCAN+rVV10 single point with density of states (4 atoms, 11×11×11 k-mesh, 19×19×19 k-mesh for the density of states): 29 s on 16 vCPUs (AMD EPYC)."]}}